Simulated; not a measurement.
{"formula": "Ca4N2ClF", "space_group": "R-3m", "property": "band gap", "method": {"name": "HSE06, without phonons or spin–orbit coupling, but for the values that name the coupling", "program": "dft", "known_error": "In our tests on 150 semiconductors to which it gave 1 to 4 eV, HSE06 missed the measured gap by 0.3 eV on average, and was up to about 1 eV too narrow in ionic ones."}, "structure": {"cell": {"a": 3.586, "c": 36.79}, "sites": [["Ca", "6c", 0, 0, 0.1237], ["Ca", "6c", 0, 0, 0.3899], ["N", "6c", 0, 0, 0.2432], ["Cl", "3a", 0, 0, 0], ["F", "3b", 0, 0, 0.5]], "relaxed_in": "r²SCAN", "starting_structure": "a calculated one, made by putting other elements into a structure from the Materials Project or the Crystallography Open Database and relaxing it with the learned potential PET-OMat"}, "values": {"band_gap_eV": 3.32, "gap_type": "direct", "valence_top_at": "Γ", "conduction_bottom_at": "Γ", "least_direct_gap_eV": 3.32, "band_gap_with_spin_orbit_eV": 3.32}, "ground_state": {"method": "r²SCAN", "program": "dft", "energy_above_hull_meV_per_atom": 6, "band_gap_eV": 2.69, "magnetic_order": "none"}, "notes_on_the_results": {"notes": ["Spin–orbit coupling doesn't change the gap in r²SCAN on this structure, and so is taken not to change HSE06's."]}, "run_times": {"this_property": ["HSE06 single point with band energies (8 atoms, 100 k-points, bands at 2 k-points): 10 s on 16 vCPUs (AMD EPYC).", "r²SCAN+SOC single point with band energies (8 atoms, 100 k-points, with a search for the band edges over many further k-points): 17 s on 16 vCPUs (Intel Xeon).", "Together these used 7.2 vCPU-minutes.", "Of these, the runs added for a study of the band edges with spin–orbit coupling (methods run: r²SCAN+SOC) used 4.5 vCPU-minutes.", "A calculation may also rest on runs that weren't added for it."]}}